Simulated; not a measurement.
{"formula": "C15H9ClO2", "space_group": "P-1", "property": "orbital make-up of the electronic states", "method": {"name": "r²SCAN+rVV10, with Löwdin's projections of the states", "program": "our DFT code", "known_error": "In our tests on 61 crystals, our DFT code and VASP agreed within 0.05 eV on a centre and 1 point on a share nine times in ten, but another choice of orbitals often changes a share by 10 to 60% of itself, and typically moves a centre by 0.1 eV, or by 0.3 for an early metal's d and 0.7 for a metal's p."}, "notes": ["Our DFT code projects the states on free atoms' orbitals, made orthogonal by Löwdin's method, and our own script averages over energy, so counts and shares are approximate.", "A shell's centre is the mean energy of the middle 80% of its filled states, over all its element's atoms, and its marks are the means around their 10% and 90% points. Its count includes its share of the bonds, so a formally empty shell has one too.", "What a shell has below the lowest energy that is counted, as in the 2s bands of N, O and F, is left out, so its count can be short.", "Energies are from the valence-band top, and states are counted down to −12 eV. A shell may have gaps between its marks, so its centre is a mean and needn't be a level. Weight in a distant band can pull a mark far out, and the centre too.", "The shares of the highest filled and the lowest empty state are means over any states that are degenerate with them. Those within 0.3 eV can differ, since a flatter band nearby can outweigh that state.", "The rest of the states lies in shells that aren't named, such as most elements' outer s, or in no orbital, as between the atoms.", "The remaining notes are on the crystal's structure and ground state.", "In a crystal of molecules, the gap in r²SCAN+rVV10 was typically 35 to 45% narrower than by G₀W₀ in our tests."], "structure": {"cell": {"a": 6.753, "b": 7.117, "c": 13.038, "alpha": 98.01, "beta": 104.71, "gamma": 108.8}, "sites": [["C", "2i", 0.2125, 0.3034, 0.216], ["C", "2i", 0.2186, 0.2037, 0.119], ["C", "2i", 0.2319, 0.501, 0.6273], ["C", "2i", 0.2319, 0.2159, 0.3065], ["C", "2i", 0.2311, 0.3153, 0.4089], ["C", "2i", 0.233, 0.5817, 0.7302], ["C", "2i", 0.246, 0.0157, 0.1093], ["C", "2i", 0.2455, 0.2244, 0.4934], ["C", "2i", 0.2516, 0.3108, 0.6028], ["C", "2i", 0.2547, 0.0248, 0.2956], ["C", "2i", 0.2548, 0.4725, 0.8101], ["C", "2i", 0.2629, 0.9261, 0.197], ["C", "2i", 0.2627, 0.9276, 0.3866], ["C", "2i", 0.2757, 0.2054, 0.6852], ["C", "2i", 0.2775, 0.2854, 0.7889], ["H", "2i", 0.1959, 0.4509, 0.2252], ["H", "2i", 0.2041, 0.2721, 0.0496], ["H", "2i", 0.2154, 0.5878, 0.5657], ["H", "2i", 0.217, 0.7281, 0.749], ["H", "2i", 0.2244, 0.466, 0.4185], ["H", "2i", 0.2519, 0.9404, 0.0327], ["H", "2i", 0.2811, 0.7795, 0.191], ["H", "2i", 0.2924, 0.0591, 0.6676], ["H", "2i", 0.2946, 0.2027, 0.8524], ["O", "2i", 0.255, 0.0337, 0.4814], ["O", "2i", 0.2735, 0.7609, 0.3868], ["Cl", "2i", 0.2531, 0.5734, 0.939]], "relaxed_in": "r²SCAN+rVV10", "starting_structure": "a measured one from the Crystallography Open Database"}, "values": {"filled_shells": {"C 2p": {"electrons_per_atom": 2.7, "centre_eV": -5.16, "lower_mark_eV": -9.7, "upper_mark_eV": -1.4}, "H 1s": {"electrons_per_atom": 0.7, "centre_eV": -6.15, "lower_mark_eV": -10.0, "upper_mark_eV": -3.5}, "O 2p": {"electrons_per_atom": 4.2, "centre_eV": -4.35, "lower_mark_eV": -8.0, "upper_mark_eV": -1.6}, "Cl 3p": {"electrons_per_atom": 5.1, "centre_eV": -3.75, "lower_mark_eV": -7.0, "upper_mark_eV": -2.0}}, "shares_within_0.3_eV_of_the_valence_band_top_percent": {"C 2p": 86, "O 2p": 9, "Cl 3p": 4, "the rest": 1}, "shares_within_0.3_eV_of_the_conduction_band_bottom_percent": {"C 2p": 87, "O 2p": 7, "Cl 3p": 2, "the rest": 4}, "shares_of_the_highest_filled_state_percent": {"C 2p": 85, "O 2p": 12, "Cl 3p": 3, "the rest": 1}, "shares_of_the_lowest_empty_state_percent": {"C 2p": 86, "O 2p": 9, "Cl 3p": 2, "the rest": 3}}, "ground_state": {"method": "r²SCAN+rVV10", "program": "our DFT code", "energy_above_hull_meV_per_atom": 222, "magnetic_order": "none"}, "notes_on_the_results": {"notes": ["The remaining notes are on the crystal's structure and ground state.", "Its volume ends 6% smaller than in the measured structure from which it began. The calculation leaves out thermal and zero-point expansion."]}, "run_times": {"this_property": ["Our DFT code, r²SCAN+rVV10 single point with density of states (54 atoms, 48 k-points, 405-point k-mesh for the density of states): 2.4 min on 16 vCPUs (AMD EPYC)."]}}